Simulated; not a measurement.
{"formula": "Pa2NiSi3", "space_group": "Pmm2", "property": "relaxed structure and formation energy", "method": {"name": "r²SCAN", "program": "dft", "known_error": "On compounds of Pa to Cm in our tests, with or without rVV10, it missed over 50 measured formation enthalpies by 0.07 to 0.08 eV per atom and 147 volumes by 2.2% on average. Its competing phases and elements may have used any of our builds. Put on one zero, their energies agreed within 0.13 meV per atom in nine of ten, but about one magnetic run in fifty ended in another state."}, "notes": ["A learned potential took the relaxation's first steps, and DFT finished it. No distortion of lower symmetry was looked for, except any that an order of spins or orbitals brings, so the crystal may be unstable against one.", "The values with spin–orbit coupling rest on a further run, with no atom moved. All the others leave it out. With Pa to Cm we haven't tested the coupling's effect on the formation energy against measurement, and it can differ much between functionals and between programs.", "The hull is built from a list of measured and predicted phases of these elements, in the same method. Most of those were relaxed by a learned potential and then loosely by DFT, which in a few left the potential's cell as it was.", "In our tests the cohesive energies of 22 transition metals missed by 0.4 eV per atom on average, and a compound carries its elements' errors in proportion.", "In our tests the cohesive energies of Th to Cm missed by up to 1 eV per atom.", "The states at the Fermi level are averaged over about 0.1 eV.", "A label such as Pa1 counts that element's sites, in the structure's order.", "Few compounds of Pa have been made, so a missing competing phase is likelier than usual.", "Protactinium has no stable isotope, so this crystal is radioactive.", "DFT can miss strong correlation in the 5f bands of protactinium, so the real states at the Fermi level may be quite different."], "values": {"formation_energy_eV_per_atom": -0.667, "energy_above_hull_meV_per_atom": 14, "cohesive_energy_eV_per_atom": 5.9, "band_gap_eV": 0.0, "states_at_fermi_level_per_eV_per_atom": 1.05, "unenhanced_sommerfeld_coefficient_mJ_per_K2_per_mol_of_atoms": 2.48, "density_g_per_cm3": 9.26, "volume_Å3_per_atom": 18.08, "magnetic_order": "none", "formation_energy_with_spin_orbit_eV_per_atom": -0.697, "band_gap_with_spin_orbit_eV": 0.0, "states_at_fermi_level_with_spin_orbit_per_eV_per_atom": 1.12, "dimensions_of_bonding": 3, "is_polar": true, "nearest_neighbours_Å": {"Ni–Si": 2.23, "Si–Si": 2.33, "Pa–Si": 2.99, "Pa–Ni": 3.0}, "neighbours": {"Pa1": "2 Ni at 3.00 Å and 10 Si (4 at 3.05, 4 at 3.06 and 2 at 3.09 Å)", "Pa2": "8 Si (2 at 2.99 and 6 at 3.01 Å) and 4 Ni at 3.06 Å", "Ni": "3 Si (1 at 2.23 and 2 at 2.25 Å) and 6 Pa (2 at 3.00 and 4 at 3.06 Å)", "Si1": "1 Ni at 2.23 Å, 2 Si at 2.33 Å and 6 Pa (4 at 3.01 and 2 at 3.09 Å)", "Si2": "3 Si (2 at 2.33 and 1 at 2.34 Å) and 6 Pa (2 at 3.01 and 4 at 3.05 Å)", "Si3": "2 Ni at 2.25 Å, 1 Si at 2.34 Å and 6 Pa (2 at 2.99 and 4 at 3.06 Å)"}, "shortest_distances_of_other_pairs_Å": {"Pa–Pa": 3.94, "Ni–Ni": 3.99}, "lowest_mixture_of_other_formulas": [{"formula": "Pa3Ni2Si4", "space_group": "C2/m", "share_of_atoms": 0.75, "formation_energy_eV_per_atom": -0.721, "structure_is_from": "Alexandria"}, {"formula": "PaSi2", "space_group": "P6/mmm", "share_of_atoms": 0.25, "formation_energy_eV_per_atom": -0.523, "structure_is_by_analogy": true}], "energy_above_that_mixture_meV_per_atom": 4}, "structure": {"cell": {"a": 3.992, "b": 3.986, "c": 6.814}, "sites": [["Pa", "1a", 0, 0, 0], ["Pa", "1b", 0, 0.5, 0.4992], ["Ni", "1c", 0.5, 0, 0.6718], ["Si", "1c", 0.5, 0, 0.3453], ["Si", "1d", 0.5, 0.5, 0.1685], ["Si", "1d", 0.5, 0.5, 0.8249]], "relaxed_in": "r²SCAN", "before_relaxation": {"source": "a calculated one from the Open Quantum Materials Database", "space_group": "Pmm2", "cell": {"a": 3.961, "b": 4.011, "c": 6.854}, "sites": [["Pa", "1a", 0, 0, 0], ["Pa", "1b", 0, 0.5, 0.4977], ["Ni", "1c", 0.5, 0, 0.6704], ["Si", "1c", 0.5, 0, 0.3423], ["Si", "1d", 0.5, 0.5, 0.1676], ["Si", "1d", 0.5, 0.5, 0.8254]]}}, "notes_on_the_results": {"notes": ["The formation energy is relative to tetragonal Pa, ferromagnetic fcc Ni and diamond Si.", "The crystal lies 14 meV per atom above another structure of this formula, one built by analogy with a form of Th₂NiSi₃, in space group P-6m2. That structure has a formation energy of −0.681 eV per atom and 17.9 Å³ per atom, and is listed with 6 atoms in its primitive cell. On its own mesh of k-points, that structure's gap is zero in r²SCAN.", "The relaxed crystal is itself among the listed phases, one from OQMD.", "No lower state came from starting with parallel or opposed spins."]}, "run_times": {"relaxation_and_ground_state": ["The learned potential PET-OMat, first guess at the structure, which DFT may not use (6 atoms): 10 s on 4 vCPUs (Intel Xeon).", "r²SCAN single point, 13 runs: from 13 s (6 atoms, 294 k-points, light settings) to 75 s (12 atoms, 168 k-points, spin-polarised, light settings) on 4 vCPUs (Intel Xeon), summing to 6.8 min.", "r²SCAN single point (12 atoms, 168 k-points, spin-polarised, light settings): 29 s on 16 vCPUs (Intel Xeon).", "r²SCAN relaxation (6 atoms, 336 k-points, 6 steps): 30 s on 4 vCPUs (Intel Xeon).", "r²SCAN single point with band energies (6 atoms, 392 k-points, bands at 342 k-points): 14 s on 16 vCPUs (Intel Xeon).", "r²SCAN single point with density of states (6 atoms, 192 k-points, 1,536-point k-mesh for the density of states): 25 s on 4 vCPUs (Intel Xeon).", "r²SCAN+SOC single point with density of states (6 atoms, 192 k-points, 1,536-point k-mesh for the density of states): 31 s on 16 vCPUs (Intel Xeon).", "Together these used 51 vCPU-minutes."]}}